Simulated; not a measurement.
{"formula": "ZnV2O6", "space_group": "C2/m", "property": "point defect", "of": {"defect": "O vacancy", "site": ["O", "4i", 0.3059, 0, 0.4325]}, "method": {"name": "r²SCAN supercell at one k-point, searched from several starting structures in PBEsol, corrected for its size, and set against HSE06's band edges", "program": "VASP 6.6.1, with our DFT code for the band edges and the permittivity, and pydefect 0.10.1 for the correction", "known_error": "Seven anion vacancies' levels were 0.6 eV from measured ones on average; formation energies were 0.5 eV off for Schottky and Frenkel pairs, nearly all in halides, and a like calculation of neutral oxygen vacancies was 0.8 eV off."}, "notes": ["The remaining notes are on the crystal's structure and ground state.", "A measured crystal that otherwise matches it is reported with a distortion to a lower symmetry, which the calculated one lacks.", "In our tests on thirteen oxides of pentavalent V, the gap in r²SCAN was from 13% narrower than the measured one to 30% wider, and more often wider."], "caution": "Some of these results are doubtful; see the notes after them.", "values": {"host_band_gap_eV": 3.82, "stable_charges": [2, 1, 0], "further_charges_may_be_stable": true, "transition_levels": [{"charges": "+2/+1", "above_valence_band_eV": 2.25, "below_conduction_band_eV": 1.56}, {"charges": "+1/0", "above_valence_band_eV": null, "below_conduction_band_eV": null}], "formation_energy_with_fermi_level_at_valence_band_top_eV": {"+2": -3.6, "+1": -1.35, "0": null}, "formation_energy_with_fermi_level_in_mid_gap_eV": 0.22, "growth_for_these_energies": {"favours_the_defect": "most", "chemical_potentials_from_elements_at_0_K_eV": {"O": -1.38}, "in_equilibrium_with": ["solid Zn₂V₂O₇ from the Materials Project", "solid V₆O₁₃ from the Materials Project"]}, "opposite_growth": {"chemical_potentials_from_elements_at_0_K_eV": {"O": -1.1}, "in_equilibrium_with": ["O₂ gas at 1000 K and 1 bar"], "adds_to_formation_energy_eV": 0.28}, "unpaired_electrons": {"+2": 0, "+1": 1}, "capture_of_a_carrier": {"charge_before": 1, "captures": "hole", "zero_phonon_line_eV": 2.25, "relaxation_energy_eV": 0.5, "mean_phonon_energy_meV": 91, "huang_rhys_factor": 5.6, "classical_barrier_to_nonradiative_capture_eV": 1.52, "emission_peak_if_radiative_eV": 1.75, "emission_width_at_300_K_eV": 0.52}}, "structure": {"cell": {"a": 9.265, "b": 3.477, "c": 6.633, "beta": 110.34}, "sites": [["Zn", "2a", 0, 0, 0], ["V", "4i", 0.1958, 0, 0.6607], ["O", "4i", 0.0379, 0, 0.7276], ["O", "4i", 0.3059, 0, 0.4325], ["O", "4i", 0.3458, 0, 0.8888]], "relaxed_in": "r²SCAN", "starting_structure": "a measured one from the Crystallography Open Database"}, "ground_state": {"method": "r²SCAN", "program": "our DFT code", "energy_above_hull_meV_per_atom": 4, "magnetic_order": "none"}, "notes_on_the_results": {"notes": ["Charges from +2 to 0 were calculated, in a supercell of 72 atoms whose images lie 9.6 Å apart. There, at one mean-value k-point, away from Γ, VASP relaxed eight defect structures with PBEsol, and then, with r²SCAN, the best at each charge that the defect held. A relaxation stops, often at its first step in the second functional, once it is predicted to gain under 4 meV more in the first or 8 meV in the second, and that gain is counted. One that runs out of steps may have up to 50 meV left. The size correction (after Kumagai and Oba) uses a static permittivity of 10 to 27 by axis. Of three sites it is on the one that is lowest at a charge of +2, by 0.01 and 0.97 eV in PBEsol. Its other charges were started only there, and on another site its levels may differ.", "Aligned by the mean electrostatic potential, HSE06's valence-band top lies 0.71 eV below r²SCAN's, and its conduction-band bottom 0.53 eV above r²SCAN's, whose gap is 2.58 eV with the supercell's settings. Unless it is said below, a deep level stays put while those edges move, so its depth changes by that edge's shift.", "The level (+1/0) isn't given: a further electron may well be held like the one before it, but this method can't show how deeply. It isn't known whether the defect can turn negative.", "At a charge of +2, one O atom nearby moves 2.5 Å, into the empty site (so that the vacancy is then on that atom's site), and then has 2 V at 1.81 to 1.88 Å. At a charge of +1, with one unpaired electron and 59% of the atoms' spin on one V, one O atom nearby moves 2.6 Å, into the empty site (so that the vacancy is then on that atom's site), and then has 3 V at 1.84 to 2.17 Å.", "These energies put the crystal 4 meV per atom above its competing phases of other formulas, which is within the functional's error, so it is taken as level with them, which narrows the chemical potentials' range or fixes them.", "At a charge of +1 the defect can capture a hole from the valence-band top, which frees 2.25 eV. The atoms then move, by 1.4 amu^½ Å in mass-weighted distance, and give 0.50 eV to phonons, so the emission peaks at 1.75 eV. Of that relaxation, 0.25 eV is the correction for the cell's size, mostly for the ions' polarisation beyond it. The motion and its forces are only those within the cell. By the forces that set off that motion, the phonons' mean energy is 91 meV, and so the Huang–Rhys factor is 5.6. That makes the band 0.50 eV wide at half its height in the cold, and 0.52 eV at 300 K. The two states' parabolas cross 1.5 eV up, which is the classical barrier to capture without light. Any error in HSE06's gap passes into these energies. Stiff modes rule the phonons' mean energy, so the Huang–Rhys factor is a lower bound. In our tests in GaN, this method's emission peaks were 0.15 to 0.9 eV too low.", "These further numbers aren't settled. By r²SCAN's own states, at +2, +1 and 0, (+1/0) lies 0.56 eV inside the conduction band. A carrier in a wide orbital is counted from its band edge there, and moves with it from r²SCAN to HSE06. The energy of so spread an electron depends on the cell. At its one k-point, the perfect crystal's lowest empty level lies 0.00 eV above the conduction-band bottom.", "These numbers aren't settled, and are only for information. With the Fermi level at the valence-band top, the formation energy came out at 2.37 eV or less at a charge of 0. A bound isn't a run's energy, but that of the next charge with a weakly bound carrier added.", "O₂ is taken as no richer than at 1000 K and 1 bar, and all else is at 0 K. With the Fermi level less than 1.80 eV above the valence-band top its energy is below zero, so it would form until it had pushed the Fermi level back.", "At a charge of +2 and +1 the vacancy has moved from the site that is named to a neighbouring one, which may be of another kind. Only the nearest neighbours are listed, so longer bonds may be left out. In such a compound of V, HSE06's gap may be too wide as well as too narrow, and the levels' depths err with it. The edges' error also passes into the formation energies of charged states, and of those with a shallow or localised carrier.", "The remaining notes are on the crystal's structure and ground state.", "The crystal's relaxation began in space group C2 with 9 atoms in the primitive cell, and ended within 0.03 Å of the higher symmetry of space group C2/m."]}, "run_times": {"this_property": ["Our DFT code, r²SCAN single point (9 atoms, 108 k-points): 6 s on 4 vCPUs (AMD EPYC).", "Our DFT code, HSE06 single point with band energies (9 atoms, 108 k-points, bands at 5 k-points): 45 s on 16 vCPUs (AMD EPYC).", "Our DFT code, r²SCAN single point with band energies (9 atoms, 240 k-points, bands at 4 k-points): 20 s on 4 vCPUs (Intel Xeon).", "Our DFT code, r²SCAN DFPT Γ-point phonons, permittivity and Born charges with their ground state (9 atoms, 144 k-points, further k-points of its own for the field's response): 17 s on 16 vCPUs (AMD EPYC).", "pydefect, finite-size charge corrections, 9 runs: 1 to 2 s each on 4 vCPUs, summing to 15 s.", "Its runs, timed or not, include those on the perfect crystal, and any on an element, but not those behind its hull of competing phases."]}}